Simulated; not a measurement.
{"formula": "Zr2CrPt9", "space_group": "P4/mmm", "property": "electric field gradients and quadrupole couplings", "method": {"name": "r²SCAN", "program": "dft", "known_error": "These runs use the DFT code's usual PAW data, as the ground state did."}, "notes": ["The gradients are for atoms at rest. Vzz is the tensor's principal value of largest size. A coupling is the size of eQVzz/h, for the isotope's tabulated quadrupole moment Q (Stone, IAEA, INDC(NDS)-0833, 2021). A site's number counts its element's sites in the structure's order.", "Spin–orbit coupling is left out, which can move the gradients at and beside Pt. In our tests it moved some heavy elements' by next to nothing, and Bi's in Bi₂Se₃ by over half.", "The gradients are those of the magnetic state, whose order, uneven filling of the orbitals or slight distortion can give a site a gradient or an asymmetry that the structure's symmetry forbids. Where it makes a site's atoms differ, the largest is given. An NQR line leaves out the hyperfine field of that order, which would split it.", "The remaining notes are on the crystal's structure and ground state.", "r²SCAN puts the magnetic metals Cr, Fe and Co too low in energy beside many of their compounds, so one that has been made can seem unstable, most of all where that element is among its competing phases.", "r²SCAN can give a metal moments that are too large, or that the real one lacks, and can choose the wrong order."], "caution": "Some of these results are doubtful; see the notes after them.", "values": {"sites": {"Zr": {"Vzz_1e21_V_per_m2": -0.43, "asymmetry": 0.0, "isotope": "91Zr", "quadrupole_coupling_size_MHz": 1.85, "highest_NQR_line_MHz": 0.554}, "Cr": {"Vzz_1e21_V_per_m2": -2.14, "asymmetry": 0.0, "isotope": "53Cr", "quadrupole_coupling_size_MHz": 7.76, "highest_NQR_line_MHz": 3.88}, "Pt1": {"Vzz_1e21_V_per_m2": -1.8, "asymmetry": 0.0, "Vzz_axis": "along c"}, "Pt2": {"Vzz_1e21_V_per_m2": -7.55, "asymmetry": 0.29, "Vzz_axis": "at right angles to c"}, "Pt3": {"Vzz_1e21_V_per_m2": -9.25, "asymmetry": 0.0, "Vzz_axis": "along c"}, "Pt4": {"Vzz_1e21_V_per_m2": -4.65, "asymmetry": 0.08, "Vzz_axis": "at right angles to c"}}}, "structure": {"cell": {"a": 3.987, "c": 11.954}, "sites": [["Zr", "2g", 0, 0, 0.3277], ["Cr", "1a", 0, 0, 0], ["Pt", "1c", 0.5, 0.5, 0], ["Pt", "2e", 0, 0.5, 0.5], ["Pt", "2h", 0.5, 0.5, 0.332], ["Pt", "4i", 0, 0.5, 0.1636]], "relaxed_in": "r²SCAN", "starting_structure": "a calculated one from the Alexandria database"}, "ground_state": {"method": "r²SCAN", "program": "dft", "energy_above_hull_meV_per_atom": 8, "magnetic_order": "ferromagnetic", "kind_of_order_is_decided_in_this_method": false}, "notes_on_the_results": {"notes": ["At Pt1, a coarser mesh of k-points changes the gradient by 23%.", "By Löwdin's projections in the DFT code, Pt2's d orbitals hold 8.98 electrons, and dxy + dx²−y² − (dxz + dyz)/2 − dz² is +0.01, with z along the axis of Vzz; Pt3's d orbitals hold 8.97 electrons, and dxy + dx²−y² − (dxz + dyz)/2 − dz² is +0.01, with z along the axis of Vzz; Pt4's d orbitals hold 8.98 electrons, and dxy + dx²−y² − (dxz + dyz)/2 − dz² is +0.04, with z along the axis of Vzz. These counts move charge from anions to cations, so they compare only between sites with like neighbours, and to about 0.03 electron. A positive imbalance makes Vzz more positive, but uneven p orbitals, which aren't counted, often outweigh it.", "The gradient at Pt1, Pt2, Pt3 and Pt4 is what is left of large parts that cancel.", "At Zr and Cr, a coarser mesh of k-points may change the gradient by up to a quarter, or by 0.04 × 10²¹ V/m² where it is small.", "We haven't compared a gradient at Pt1, Pt2, Pt3 and Pt4 with measurement, so the known error doesn't cover it.", "The remaining notes are on the crystal's structure and ground state.", "The magnetic order is undecided, since the lowest states are too close to rank with confidence."]}, "run_times": {"this_property": ["r²SCAN single point with electric field gradients (12 atoms, 968 k-points, spin-polarised): 82 s on 16 vCPUs (Intel Xeon).", "r²SCAN single point with electric field gradients on a coarser k-mesh as a check (12 atoms, 486 k-points, spin-polarised): 92 s on 4 vCPUs (Intel Xeon).", "r²SCAN single point (12 atoms, 648 k-points, spin-polarised): 54 s on 16 vCPUs (Intel Xeon).", "Together these used 42 vCPU-minutes."]}}